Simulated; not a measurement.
{"formula": "CaLa2BiO6", "space_group": "R3", "property": "altermagnetism and spin splitting", "method": {"name": "r²SCAN", "program": "dft", "known_error": "Its classing of a given order agreed with a second analysis for all 137 antiferromagnets in our tests, so it is as sure as the calculated order and structure."}, "notes": ["These values belong to the calculated collinear order, which may well not be the real one, and another order would have others.", "The values leave out spin–orbit coupling.", "The remaining notes are on the crystal's structure and ground state.", "r²SCAN can choose the wrong magnetic order, or give one to a crystal that really has none."], "caution": "The crystal's structure or ground state is in some doubt; see the notes after the results.", "structure": {"cell": {"a": 6.061, "c": 15.104}, "sites": [["Ca", "3a", 0, 0, 0], ["La", "3a", 0, 0, 0.2275], ["La", "3a", 0, 0, 0.7276], ["Bi", "3a", 0, 0, 0.5043], ["O", "9b", 0.0239, 0.7328, 0.6024], ["O", "9b", 0.0293, 0.3048, 0.1062]], "relaxed_in": "r²SCAN", "starting_structure": "a calculated one from the Alexandria database"}, "values": {"is_altermagnet": false, "largest_spin_moment_within_a_sphere_μB": 0.17}, "ground_state": {"method": "r²SCAN", "program": "dft", "energy_above_hull_meV_per_atom": 97, "magnetic_order": "antiferromagnetic", "kind_of_order_is_decided_in_this_method": false}, "notes_on_the_results": {"notes": ["In the calculated order, spins are parallel out to 4.17 Å, and opposed in all of the Bi–O2 pairs at 4.66 Å and in all of the O2–O2 pairs at 5.06 Å. An element's sites are numbered as they come in the structure. The real crystal's pattern can be another.", "It isn't an altermagnet, since a translation takes one spin's atoms to the other's, which makes the two spins' bands the same at every k-point. None of the orders that were searched is one.", "The remaining notes are on the crystal's structure and ground state.", "The magnetic order is undecided, since the lowest states are too close to rank with confidence.", "The gap depends on the order: in r²SCAN and on the same k-points, another state, with a net moment of 1.0 μB per formula unit, has a gap that is 0.27 eV narrower.", "Where a spin is spread over several atoms, as here, the gap in r²SCAN was typically about half of HSE06's in our tests.", "By the formula's charges, its Bi has a partly filled s shell, so in the real crystal those ions may split into two valences, and have no moments. In our tests the lowest forms of BaBiO₃, SrBiO₃ and BiO₂ had two Bi sites and no moments."]}}